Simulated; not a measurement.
{"material": "amorphous Y₂Zr₂O₇ on Si₃Ge", "family": "amorphous insulators on silicon, germanium and other cubic channels", "design": {"channel": "Si3Ge", "host": "Zr", "guest": "Y", "share": 0.5, "nitrogen": 0}, "what": "one periodic stack of amorphous Y₂Zr₂O₇ and Si₃Ge(001), with two interfaces", "formula": "Y20Zr20Ge24O86Si64", "method": "A stack is periodic, with two abrupt interfaces on Si₃Ge(001), and has no native oxide, interlayer, hydrogen or fixed charge. The insulator has just enough extra anions to take the electrons of the faces' cut bonds. The channel is an unstrained, ordered cell of eight atoms, and not a random alloy. The insulator was melted and quenched between the faces by the learned potential PET-MAD, with every mass set to 25 u, under restraints that keep the channel whole, its back bonds free of anions, the anions apart and the film unpolarised. Then r²SCAN relaxed it for up to about eight steps at one k-point, with the channel's inner planes held, and lined up the two sides by the potentials at their atoms. The insulator's edges are medians over 6 cells of the glass alone, which PET-MAD quenched and r²SCAN relaxed. They are from PBE0 with 1/ε∞ of exact exchange, in one snapshot of PET-MAD's zero-point and 300 K vibrations. The channel's edges are HSE06's at r²SCAN's lattice, with the valence edge raised as spin–orbit coupling raises r²SCAN's. The code is our DFT code, but for the channel's lattice and spin–orbit shift and the glass's ε∞, which are VASP's.", "check_against_measurements": {"summary": "This method failed its check, against internal photoemission from one group on 12 channels and photoemission from seven groups on silicon. Between channels, a change in the insulator's conduction edge over the channel's valence edge was 0.68 eV off (root mean square), where 0.5 was allowed and predicting no change gives 0.70. A change of insulator was 0.69 eV off for electrons, against 0.64, and 0.87 for holes, against 0.92. Without silica, both were about twice as far off as predicting no change. Against internal photoemission, the conduction edges of insulators other than silica lay 0.5 eV too low on silicon, on average, and 0.5 eV too high on germanium. Barriers for holes were 0.7 eV too high on average, and Al₂O₃'s and HfO₂'s on silicon 0.9 to 2.3 eV too high. Nine of the alloy channels weren't compared, SiGe among them. The channel's gap, which the barrier for electrons subtracts, is unchecked, as are the density, the permittivity and the bonds.", "properties": {}}, "caveats": ["The potential feels no long-range field, and it sets where the ions near the interface end up, and so the interface's dipole. Melting eight pairs again in r²SCAN moved their mean barriers by up to 0.7 eV, and the standard errors leave that out.", "A stack has a gap if r²SCAN gives it over 0.3 eV at its one k-point. The others are averaged in, and the mean is unsound if they are the majority.", "By our own rule, a cell is partly crystallised if its cations' strongest Bragg peak is over half a perfect crystal's. Glassy ones have 0.15 to 0.4 of it, and some lie between.", "The hybrid's gaps of these glasses can miss those of real films by about 2 eV either way. Silica's is 9.9 eV against a measured 8.9 (Afanas'ev and Stesmans, 2000)."], "against_photoemission": "This very pair wasn't compared. In the check's Y₂O₃ on Si, the insulator's conduction edge over the channel's valence edge is 0.13 eV below the median of 2 series of measurements (whose values span 0.4 eV), and the barrier for holes is 0.14 eV below the median of 2 series of measurements (whose values span 0.8 eV). In the check's ZrO₂ on Si, the insulator's conduction edge over the channel's valence edge is 0.57 eV below the median of 3 series of measurements (whose values span 1.0 eV), and the barrier for holes is 0.30 eV above the median of 3 series of measurements (whose values span 0.6 eV). This design may miss by another amount.", "this_stack": {"electron_barrier_ev": 1.776, "hole_barrier_ev": 3.037, "r2scan_gap_at_one_k_point_ev": 1.108}, "mean_of_all_stacks": {"electron_barrier_ev": 1.617, "hole_barrier_ev": 3.195, "percent_with_a_gap": 90.0}, "partly_crystallised": false, "strongest_bragg_peak_of_the_cations": 0.298, "mean_atom_of_the_channel_faces": {"bonds_to_insulator_anions": 2.062, "bonds_to_insulator_cations": 0.0, "bonds_along_the_face": 0.0, "share_with_under_four_bonds": 0.0}, "largest_force_left_ev_angstrom": 0.117, "quench_ps": 13.8, "structure_from_learned_potential": {"lattice_angstrom": [[10.99, 0.0, 0.0], [0.0, 10.99, 0.0], [0.0, 0.0, 30.207]], "sites_fractional": [["Si", 0.9766, 0.9712, 0.454], ["Si", 0.2816, 0.261, 0.4594], ["Si", 0.9709, 0.4749, 0.4642], ["Si", 0.2673, 0.7728, 0.4528], ["Si", 0.4673, 0.9845, 0.4559], ["Si", 0.7662, 0.2673, 0.4571], ["Si", 0.4641, 0.4911, 0.4603], ["Si", 0.768, 0.7558, 0.4567], ["Ge", 0.1208, 0.3673, 0.4186], ["Si", 0.3771, 0.1277, 0.4082], ["Ge", 0.1198, 0.8718, 0.4077], ["Si", 0.3705, 0.6254, 0.4095], ["Ge", 0.6183, 0.3793, 0.4156], ["Si", 0.8749, 0.1261, 0.4125], ["Ge", 0.619, 0.8704, 0.4152], ["Si", 0.8784, 0.6183, 0.4117], ["Si", 0.0014, 0.2475, 0.3664], ["Ge", 0.249, 0.0026, 0.3632], ["Si", 0.9969, 0.7432, 0.3635], ["Ge", 0.2425, 0.4961, 0.3661], ["Si", 0.5029, 0.2527, 0.3647], ["Ge", 0.7471, 0.9987, 0.3663], ["Si", 0.4997, 0.7474, 0.365], ["Ge", 0.7469, 0.4985, 0.3655], ["Si", 0.1236, 0.1264, 0.3183], ["Si", 0.3764, 0.3736, 0.3183], ["Si", 0.1236, 0.6264, 0.3183], ["Si", 0.3764, 0.8736, 0.3183], ["Si", 0.6236, 0.1264, 0.3183], ["Si", 0.8764, 0.3736, 0.3183], ["Si", 0.6236, 0.6264, 0.3183], ["Si", 0.8764, 0.8736, 0.3183], ["Si", 0.9986, 0.0014, 0.2739], ["Si", 0.2514, 0.2486, 0.2739], ["Si", 0.9986, 0.5014, 0.2739], ["Si", 0.2514, 0.7486, 0.2739], ["Si", 0.4986, 0.0014, 0.2739], ["Si", 0.7514, 0.2486, 0.2739], ["Si", 0.4986, 0.5014, 0.2739], ["Si", 0.7514, 0.7486, 0.2739], ["Ge", 0.1236, 0.3736, 0.2284], ["Si", 0.3764, 0.1264, 0.2284], ["Ge", 0.1236, 0.8736, 0.2284], ["Si", 0.3764, 0.6264, 0.2284], ["Ge", 0.6236, 0.3736, 0.2284], ["Si", 0.8764, 0.1264, 0.2284], ["Ge", 0.6236, 0.8736, 0.2284], ["Si", 0.8764, 0.6264, 0.2284], ["Si", 0.9986, 0.2486, 0.1819], ["Ge", 0.2514, 0.0014, 0.1819], ["Si", 0.9986, 0.7486, 0.1819], ["Ge", 0.2514, 0.5014, 0.1819], ["Si", 0.4986, 0.2486, 0.1819], ["Ge", 0.7514, 0.0014, 0.1819], ["Si", 0.4986, 0.7486, 0.1819], ["Ge", 0.7514, 0.5014, 0.1819], ["Si", 0.1236, 0.1264, 0.1364], ["Si", 0.3764, 0.3736, 0.1364], ["Si", 0.1236, 0.6264, 0.1364], ["Si", 0.3764, 0.8736, 0.1364], ["Si", 0.6236, 0.1264, 0.1364], ["Si", 0.8764, 0.3736, 0.1364], ["Si", 0.6236, 0.6264, 0.1364], ["Si", 0.8764, 0.8736, 0.1364], ["Si", 0.9989, 0.001, 0.0887], ["Si", 0.2506, 0.2522, 0.0923], ["Si", 0.9957, 0.5039, 0.0908], ["Si", 0.2479, 0.7543, 0.0901], ["Si", 0.4944, 0.006, 0.0912], ["Si", 0.7509, 0.2477, 0.0887], ["Si", 0.4974, 0.503, 0.093], ["Si", 0.7527, 0.7469, 0.0925], ["Ge", 0.1226, 0.3753, 0.0467], ["Si", 0.3765, 0.1382, 0.0448], ["Ge", 0.1109, 0.8619, 0.0401], ["Si", 0.3864, 0.6374, 0.0475], ["Ge", 0.6076, 0.3689, 0.0463], ["Si", 0.882, 0.1316, 0.0398], ["Ge", 0.6159, 0.8678, 0.0495], ["Si", 0.88, 0.635, 0.0442], ["Si", 0.0332, 0.2401, 0.994], ["Ge", 0.241, 0.0159, 0.0016], ["Si", 0.9626, 0.7657, 0.9826], ["Ge", 0.2603, 0.5113, 0.0045], ["Si", 0.463, 0.2832, 0.9939], ["Ge", 0.7449, 0.9847, 0.0026], ["Si", 0.5283, 0.7292, 0.9977], ["Ge", 0.7327, 0.5063, 0.0048], ["O", 0.1324, 0.134, 0.9784], ["O", 0.4541, 0.5682, 0.5981], ["Y", 0.2949, 0.442, 0.9035], ["O", 0.4834, 0.7863, 0.5623], ["Zr", 0.9088, 0.1946, 0.8502], ["O", 0.2613, 0.6924, 0.8627], ["O", 0.9662, 0.7707, 0.5808], ["Y", 0.1176, 0.0988, 0.5494], ["O", 0.373, 0.6083, 0.7855], ["O", 0.1753, 0.068, 0.7131], ["O", 0.7169, 0.7479, 0.6216], ["O", 0.583, 0.2056, 0.5856], ["O", 0.8883, 0.9857, 0.8386], ["Zr", 0.4211, 0.7068, 0.7326], ["O", 0.6046, 0.3382, 0.6629], ["Y", 0.1664, 0.0734, 0.9013], ["O", 0.9977, 0.5475, 0.7715], ["O", 0.4732, 0.8385, 0.8535], ["O", 0.3018, 0.4203, 0.8283], ["Y", 0.8102, 0.0175, 0.7478], ["O", 0.0409, 0.9757, 0.5027], ["Y", 0.8476, 0.9489, 0.9098], ["O", 0.0357, 0.8463, 0.9422], ["O", 0.477, 0.7337, 0.6651], ["O", 0.7702, 0.4175, 0.9569], ["O", 0.569, 0.5998, 0.7228], ["O", 0.9931, 0.2412, 0.5578], ["Zr", 0.4312, 0.1581, 0.5511], ["O", 0.8794, 0.8585, 0.466], ["O", 0.7186, 0.2085, 0.502], ["O", 0.863, 0.3749, 0.4741], ["O", 0.2318, 0.5899, 0.9539], ["O", 0.4125, 0.1618, 0.7725], ["O", 0.375, 0.3736, 0.4722], ["Y", 0.6199, 0.213, 0.7964], ["O", 0.2479, 0.6853, 0.7036], ["O", 0.1451, 0.7747, 0.7834], ["O", 0.1057, 0.5161, 0.8856], ["O", 0.3325, 0.0337, 0.8548], ["O", 0.7835, 0.8922, 0.6923], ["Zr", 0.2408, 0.0934, 0.6497], ["O", 0.2615, 0.2497, 0.8912], ["Y", 0.4765, 0.011, 0.7292], ["Y", 0.8265, 0.5636, 0.8171], ["O", 0.4974, 0.0548, 0.5012], ["O", 0.8171, 0.7816, 0.791], ["O", 0.4973, 0.7935, 0.9504], ["Y", 0.6736, 0.4423, 0.7184], ["O", 0.3942, 0.1688, 0.6787], ["Zr", 0.9307, 0.4703, 0.9165], ["O", 0.0651, 0.0298, 0.6195], ["Y", 0.0691, 0.4209, 0.5865], ["O", 0.3423, 0.8772, 0.7618], ["Y", 0.6094, 0.665, 0.9003], ["Zr", 0.3053, 0.2299, 0.8255], ["O", 0.365, 0.8787, 0.4671], ["Y", 0.4921, 0.9678, 0.913], ["Zr", 0.2728, 0.5877, 0.6432], ["Zr", 0.9864, 0.8485, 0.8148], ["O", 0.9158, 0.3776, 0.8594], ["O", 0.4792, 0.5723, 0.5054], ["Y", 0.6429, 0.1375, 0.6525], ["O", 0.969, 0.6375, 0.9515], ["Y", 0.9947, 0.6101, 0.703], ["O", 0.4975, 0.2976, 0.8435], ["Zr", 0.2989, 0.8582, 0.8298], ["O", 0.983, 0.6951, 0.8549], ["Y", 0.7758, 0.2808, 0.5644], ["Zr", 0.0644, 0.1628, 0.7562], ["Zr", 0.675, 0.7419, 0.6859], ["Zr", 0.1641, 0.8729, 0.7214], ["Zr", 0.3454, 0.6557, 0.5489], ["O", 0.1312, 0.8901, 0.8631], ["O", 0.496, 0.5009, 0.8866], ["O", 0.5705, 0.8267, 0.7435], ["O", 0.8149, 0.1048, 0.616], ["O", 0.1155, 0.1634, 0.8231], ["O", 0.364, 0.4385, 0.6687], ["O", 0.7574, 0.7001, 0.5064], ["O", 0.6927, 0.4207, 0.7935], ["O", 0.6976, 0.84, 0.8796], ["O", 0.5387, 0.9734, 0.6557], ["Y", 0.0004, 0.7373, 0.5178], ["O", 0.2051, 0.2952, 0.7536], ["O", 0.8986, 0.3586, 0.6232], ["O", 0.5237, 0.2341, 0.9488], ["O", 0.2801, 0.7472, 0.6048], ["O", 0.3755, 0.3141, 0.5742], ["O", 0.6604, 0.4476, 0.5744], ["O", 0.0044, 0.3341, 0.9544], ["O", 0.6241, 0.6216, 0.9795], ["O", 0.7724, 0.5509, 0.8879], ["O", 0.1026, 0.5246, 0.6508], ["O", 0.7974, 0.6006, 0.6987], ["Zr", 0.498, 0.4875, 0.8142], ["O", 0.3256, 0.0453, 0.5884], ["Y", 0.9069, 0.886, 0.6315], ["O", 0.6822, 0.0166, 0.949], ["Zr", 0.9652, 0.1953, 0.6394], ["O", 0.7275, 0.2007, 0.8629], ["O", 0.2615, 0.1854, 0.506], ["O", 0.0187, 0.9686, 0.7604], ["O", 0.1485, 0.2511, 0.6318], ["O", 0.2139, 0.7212, 0.5006], ["Zr", 0.1152, 0.7053, 0.9035], ["Y", 0.6336, 0.3387, 0.9018], ["Y", 0.1682, 0.5701, 0.8096], ["O", 0.0069, 0.53, 0.513], ["O", 0.6424, 0.0077, 0.7962], ["O", 0.9667, 0.11, 0.9059], ["O", 0.615, 0.6406, 0.8239], ["O", 0.654, 0.139, 0.7249], ["O", 0.9392, 0.158, 0.7028], ["O", 0.2962, 0.9199, 0.6708], ["Y", 0.6402, 0.6493, 0.5642], ["O", 0.8879, 0.1872, 0.7835], ["O", 0.312, 0.9898, 0.9484], ["Zr", 0.6447, 0.8321, 0.8139], ["O", 0.8365, 0.8514, 0.9796], ["Zr", 0.3618, 0.3105, 0.7187], ["Zr", 0.5077, 0.3952, 0.6092], ["Zr", 0.4258, 0.8607, 0.6215], ["O", 0.3633, 0.3904, 0.9785], ["O", 0.494, 0.3808, 0.7549], ["O", 0.2276, 0.5351, 0.5752], ["O", 0.028, 0.8027, 0.6855]]}, "structure_after_r2scan": {"lattice_angstrom": [[10.99, 0.0, 0.0], [0.0, 10.99, 0.0], [0.0, 0.0, 30.207]], "sites_fractional": [["Si", 0.9782, 0.9717, 0.453], ["Si", 0.2838, 0.261, 0.4588], ["Si", 0.9728, 0.4762, 0.4626], ["Si", 0.2685, 0.7741, 0.4523], ["Si", 0.469, 0.9851, 0.4549], ["Si", 0.7691, 0.2679, 0.4567], ["Si", 0.4653, 0.4919, 0.4592], ["Si", 0.7707, 0.7561, 0.4558], ["Ge", 0.122, 0.3663, 0.4186], ["Si", 0.3786, 0.1283, 0.4079], ["Ge", 0.1208, 0.8723, 0.4073], ["Si", 0.3711, 0.6264, 0.4093], ["Ge", 0.6194, 0.379, 0.4158], ["Si", 0.8759, 0.127, 0.4122], ["Ge", 0.6199, 0.8699, 0.4154], ["Si", 0.8794, 0.6192, 0.4109], ["Si", 0.0017, 0.2478, 0.3658], ["Ge", 0.2506, 0.0035, 0.3628], ["Si", 0.9975, 0.7438, 0.3629], ["Ge", 0.2435, 0.4965, 0.3659], ["Si", 0.5034, 0.2532, 0.3643], ["Ge", 0.7478, 0.9986, 0.3661], ["Si", 0.5001, 0.748, 0.3647], ["Ge", 0.7475, 0.4985, 0.365], ["Si", 0.1236, 0.1264, 0.3183], ["Si", 0.3764, 0.3736, 0.3183], ["Si", 0.1236, 0.6264, 0.3183], ["Si", 0.3764, 0.8736, 0.3183], ["Si", 0.6236, 0.1264, 0.3183], ["Si", 0.8764, 0.3736, 0.3183], ["Si", 0.6236, 0.6264, 0.3183], ["Si", 0.8764, 0.8736, 0.3183], ["Si", 0.9986, 0.0014, 0.2739], ["Si", 0.2514, 0.2486, 0.2739], ["Si", 0.9986, 0.5014, 0.2739], ["Si", 0.2514, 0.7486, 0.2739], ["Si", 0.4986, 0.0014, 0.2739], ["Si", 0.7514, 0.2486, 0.2739], ["Si", 0.4986, 0.5014, 0.2739], ["Si", 0.7514, 0.7486, 0.2739], ["Ge", 0.1236, 0.3736, 0.2284], ["Si", 0.3764, 0.1264, 0.2284], ["Ge", 0.1236, 0.8736, 0.2284], ["Si", 0.3764, 0.6264, 0.2284], ["Ge", 0.6236, 0.3736, 0.2284], ["Si", 0.8764, 0.1264, 0.2284], ["Ge", 0.6236, 0.8736, 0.2284], ["Si", 0.8764, 0.6264, 0.2284], ["Si", 0.9986, 0.2486, 0.1819], ["Ge", 0.2514, 0.0014, 0.1819], ["Si", 0.9986, 0.7486, 0.1819], ["Ge", 0.2514, 0.5014, 0.1819], ["Si", 0.4986, 0.2486, 0.1819], ["Ge", 0.7514, 0.0014, 0.1819], ["Si", 0.4986, 0.7486, 0.1819], ["Ge", 0.7514, 0.5014, 0.1819], ["Si", 0.1236, 0.1264, 0.1364], ["Si", 0.3764, 0.3736, 0.1364], ["Si", 0.1236, 0.6264, 0.1364], ["Si", 0.3764, 0.8736, 0.1364], ["Si", 0.6236, 0.1264, 0.1364], ["Si", 0.8764, 0.3736, 0.1364], ["Si", 0.6236, 0.6264, 0.1364], ["Si", 0.8764, 0.8736, 0.1364], ["Si", 0.9995, 0.0, 0.0884], ["Si", 0.2499, 0.2533, 0.0924], ["Si", 0.9957, 0.5038, 0.0906], ["Si", 0.2478, 0.7542, 0.0899], ["Si", 0.4952, 0.005, 0.0914], ["Si", 0.7506, 0.2471, 0.0887], ["Si", 0.4985, 0.5022, 0.0931], ["Si", 0.753, 0.7459, 0.0924], ["Ge", 0.1227, 0.3761, 0.0459], ["Si", 0.3763, 0.1371, 0.0454], ["Ge", 0.1123, 0.8623, 0.039], ["Si", 0.3869, 0.6369, 0.0476], ["Ge", 0.6086, 0.3681, 0.046], ["Si", 0.8814, 0.1301, 0.0395], ["Ge", 0.6164, 0.8673, 0.0495], ["Si", 0.8792, 0.633, 0.0433], ["Si", 0.0318, 0.2387, 0.9943], ["Ge", 0.2407, 0.0178, 0.0022], ["Si", 0.9658, 0.7635, 0.9837], ["Ge", 0.2647, 0.5083, 0.0047], ["Si", 0.4641, 0.279, 0.9948], ["Ge", 0.7475, 0.9807, 0.0025], ["Si", 0.5299, 0.7281, 0.998], ["Ge", 0.7332, 0.5046, 0.0045], ["O", 0.1319, 0.1339, 0.9784], ["O", 0.4581, 0.5653, 0.5975], ["Y", 0.2993, 0.4406, 0.9036], ["O", 0.4875, 0.7841, 0.5621], ["Zr", 0.9125, 0.1927, 0.8502], ["O", 0.2666, 0.6906, 0.8635], ["O", 0.968, 0.7717, 0.5797], ["Y", 0.1216, 0.0968, 0.5489], ["O", 0.3786, 0.6068, 0.7859], ["O", 0.1808, 0.0649, 0.713], ["O", 0.717, 0.7415, 0.6216], ["O", 0.5863, 0.2037, 0.5856], ["O", 0.8946, 0.9855, 0.8388], ["Zr", 0.4268, 0.7052, 0.733], ["O", 0.6109, 0.337, 0.6629], ["Y", 0.1695, 0.0731, 0.9011], ["O", 0.0019, 0.5454, 0.7713], ["O", 0.4794, 0.8389, 0.8543], ["O", 0.3067, 0.4183, 0.8285], ["Y", 0.8158, 0.0138, 0.748], ["O", 0.0424, 0.9772, 0.5018], ["Y", 0.8514, 0.947, 0.9105], ["O", 0.0354, 0.8436, 0.9415], ["O", 0.4785, 0.7314, 0.6653], ["O", 0.7676, 0.4194, 0.9554], ["O", 0.5744, 0.5988, 0.7225], ["O", 0.9984, 0.2398, 0.5576], ["Zr", 0.4352, 0.1572, 0.5507], ["O", 0.8803, 0.8601, 0.4652], ["O", 0.724, 0.2091, 0.502], ["O", 0.8646, 0.3772, 0.4729], ["O", 0.2366, 0.5874, 0.954], ["O", 0.4182, 0.1605, 0.7723], ["O", 0.3764, 0.3745, 0.4714], ["Y", 0.6255, 0.2113, 0.7961], ["O", 0.2533, 0.6828, 0.704], ["O", 0.1506, 0.7729, 0.7837], ["O", 0.1097, 0.5133, 0.8859], ["O", 0.3373, 0.0326, 0.8549], ["O", 0.7902, 0.89, 0.6917], ["Zr", 0.2457, 0.0915, 0.6498], ["O", 0.267, 0.2483, 0.8914], ["Y", 0.4817, 0.0091, 0.7292], ["Y", 0.8312, 0.5634, 0.8168], ["O", 0.501, 0.0554, 0.5003], ["O", 0.823, 0.7813, 0.7914], ["O", 0.4993, 0.7924, 0.9506], ["Y", 0.6791, 0.4418, 0.7186], ["O", 0.4003, 0.1664, 0.6785], ["Zr", 0.9331, 0.4703, 0.9163], ["O", 0.0705, 0.0292, 0.6191], ["Y", 0.0786, 0.4171, 0.5872], ["O", 0.3476, 0.8758, 0.7621], ["Y", 0.6148, 0.6633, 0.9007], ["Zr", 0.312, 0.2271, 0.826], ["O", 0.3648, 0.8814, 0.4665], ["Y", 0.4919, 0.9685, 0.9145], ["Zr", 0.2806, 0.5869, 0.6432], ["Zr", 0.9933, 0.8482, 0.8153], ["O", 0.9183, 0.376, 0.8592], ["O", 0.4824, 0.572, 0.5046], ["Y", 0.647, 0.1354, 0.6526], ["O", 0.9754, 0.6347, 0.952], ["Y", 0.0005, 0.6075, 0.7028], ["O", 0.5014, 0.2929, 0.8434], ["Zr", 0.3046, 0.8551, 0.8303], ["O", 0.9932, 0.691, 0.8536], ["Y", 0.7809, 0.2786, 0.5647], ["Zr", 0.0696, 0.1594, 0.7565], ["Zr", 0.6794, 0.7404, 0.6857], ["Zr", 0.1707, 0.8698, 0.7215], ["Zr", 0.3485, 0.6558, 0.5484], ["O", 0.1369, 0.889, 0.8632], ["O", 0.5033, 0.4965, 0.8864], ["O", 0.576, 0.8252, 0.7435], ["O", 0.8195, 0.1063, 0.6158], ["O", 0.1213, 0.1613, 0.8233], ["O", 0.3694, 0.4362, 0.6687], ["O", 0.7607, 0.6996, 0.5054], ["O", 0.6964, 0.4196, 0.7937], ["O", 0.7073, 0.8345, 0.8793], ["O", 0.5462, 0.9688, 0.6562], ["Y", 0.0019, 0.7369, 0.5168], ["O", 0.2098, 0.2921, 0.7526], ["O", 0.9062, 0.358, 0.6234], ["O", 0.5229, 0.2274, 0.9494], ["O", 0.2854, 0.7463, 0.6048], ["O", 0.3787, 0.3131, 0.5743], ["O", 0.6646, 0.445, 0.574], ["O", 0.0015, 0.3316, 0.9545], ["O", 0.6256, 0.621, 0.9795], ["O", 0.7818, 0.5576, 0.8877], ["O", 0.1099, 0.5235, 0.6508], ["O", 0.8031, 0.5998, 0.6993], ["Zr", 0.5028, 0.4856, 0.8144], ["O", 0.3326, 0.043, 0.5886], ["Y", 0.9152, 0.8855, 0.6318], ["O", 0.684, 0.0125, 0.9488], ["Zr", 0.9704, 0.1946, 0.6393], ["O", 0.7314, 0.1977, 0.863], ["O", 0.2648, 0.1861, 0.5058], ["O", 0.0242, 0.9657, 0.7606], ["O", 0.1539, 0.2492, 0.6318], ["O", 0.217, 0.7215, 0.5003], ["Zr", 0.1193, 0.7032, 0.9044], ["Y", 0.6335, 0.3307, 0.9028], ["Y", 0.1703, 0.5692, 0.8105], ["O", 0.0113, 0.5311, 0.5109], ["O", 0.6488, 0.0057, 0.7963], ["O", 0.97, 0.109, 0.9061], ["O", 0.6194, 0.6391, 0.8238], ["O", 0.6588, 0.1353, 0.7248], ["O", 0.9453, 0.1552, 0.7025], ["O", 0.3024, 0.9186, 0.6706], ["Y", 0.6437, 0.6461, 0.5632], ["O", 0.8928, 0.1843, 0.7834], ["O", 0.3117, 0.9902, 0.949], ["Zr", 0.6505, 0.8305, 0.8146], ["O", 0.8385, 0.8489, 0.9798], ["Zr", 0.3673, 0.3085, 0.7188], ["Zr", 0.5123, 0.3927, 0.6091], ["Zr", 0.4311, 0.8597, 0.6213], ["O", 0.3665, 0.3873, 0.9787], ["O", 0.4992, 0.3799, 0.7549], ["O", 0.2324, 0.5356, 0.5751], ["O", 0.0348, 0.801, 0.6855]]}, "definitions": "The barrier for holes is the channel's valence edge less the insulator's, and that for electrons is the insulator's conduction edge less the channel's. By our own rule, the glass's valence edge passes over one filled level for every 20 anions, which in oxides usually puts it 0.2 to 0.7 eV under the highest, and with nitrogen can put it further. Its conduction edge passes over up to as many empty levels that are spread over fewer than ten atoms.", "run_times": ["r²SCAN and HSE06 on the channel's crystal in our DFT code (8 atoms): 120 s on 16 vCPUs (Intel Xeon).", "melt, quench and vibrations of the glass with PET-MAD, 6 runs (99 atoms): 1,968 to 2,516 s each on 4 vCPUs (AMD EPYC).", "r²SCAN relaxation of the glass in our DFT code, 6 runs (99 atoms): 97 to 996 s each on 16 vCPUs (AMD EPYC, Intel Xeon).", "levels of the glass in our DFT code, once with HSE06 and twice with dielectric-dependent PBE0, 6 runs (99 atoms): 216 to 471 s each on 16 vCPUs (AMD EPYC, Intel Xeon).", "melt and quench of the insulator on the channel with PET-MAD, 10 runs (214 atoms): 578 to 1,156 s each on 16 vCPUs (AMD EPYC, Intel Xeon).", "r²SCAN relaxation of the stack in our DFT code, 10 runs (214 atoms): 105 to 393 s each on 16 vCPUs (AMD EPYC, Intel Xeon)."]}